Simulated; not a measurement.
{"formula": "Rb3Ca2HgF9", "space_group": "P-3m1", "property": "spin–orbit splittings at the band edges", "method": {"name": "r²SCAN with spin–orbit coupling", "program": "dft", "known_error": "In our tests on 11 semiconductors with no atom heavier than tellurium, r²SCAN's split-off energies were typically 5% under the measured ones (in Carrier and Wei, arXiv:cond-mat/0403409), while its gaps are usually too narrow, and its spin splittings have had only one test against measurement (Sakano et al., arXiv:1205.3005)."}, "notes": ["The bands, and so the gap, were made self-consistent with spin–orbit coupling, with no atom moved.", "The crystal has an inversion, which with time reversal keeps every level twofold, so no band's spins are split.", "The remaining notes are on the crystal's structure and ground state.", "The gap of a halide in r²SCAN is typically 25 to 35% too narrow, by our tests.", "With spin–orbit coupling a gap in r²SCAN is usually too narrow, so it needn't be nearer the real one than the gap without."], "structure": {"cell": {"a": 6.332, "c": 7.764}, "sites": [["Rb", "1a", 0, 0, 0], ["Rb", "2d", "1/3", "2/3", 0.3415], ["Ca", "2d", "1/3", "2/3", 0.8389], ["Hg", "1b", 0, 0, 0.5], ["F", "3e", 0.5, 0, 0], ["F", "6i", 0.1698, 0.8302, 0.6701]], "relaxed_in": "r²SCAN", "starting_structure": "a calculated one from the Alexandria database"}, "values": {"r²SCAN_gap_without_the_coupling_eV": 4.34, "r²SCAN_gap_with_the_coupling_eV": 4.22, "valence_top_at": "A", "conduction_bottom_at": "Γ", "valence_spin_splitting_meV": 0, "valence_spin_splitting_coefficient_α_eV_Å": 0, "conduction_spin_splitting_meV": 0, "conduction_spin_splitting_coefficient_α_eV_Å": 0}, "ground_state": {"method": "r²SCAN", "program": "dft", "energy_above_hull_meV_per_atom": 6, "magnetic_order": "none"}, "notes_on_the_results": {"notes": ["Without the coupling, neither edge is a threefold level that lies clear of the other bands, so no split-off energy is given."]}, "run_times": {"this_property": ["r²SCAN+SOC single point with band energies (15 atoms, 36 k-points, with a search for the band edges over many further k-points): 11 s on 16 vCPUs (Intel Xeon)."]}}